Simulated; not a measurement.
{"formula": "Mg3TeO6", "space_group": "R3", "property": "Pockels effect", "method": {"name": "r²SCAN perturbation theory for χ⁽²⁾, the Raman tensors, the Born charges and the vibrations at Γ, in a clamped cell at 0 K and at low optical frequency", "program": "The DFT code, with our own scripts for combining those by Veithen, Gonze and Ghosez's formula", "known_error": "In our tests on ten bulk crystals with gaps over 1.5 eV in r²SCAN, a main entry was typically 16% from the measured one and 0.6 to 1.3 times it, but three or four times off against films of AlN and GaN, and other entries were rougher."}, "notes": ["r is in Voigt's notation, with x along a and z along c. Symmetry gives the entries that aren't listed, and all change sign in the inverted crystal.", "Each largest value is over all polarisations of the light and directions of the field. The field's sense, which isn't given, is the one that makes r positive, and its parts' signs follow that.", "A field E changes the refractive index n by −n³rE/2.", "The values leave out spin–orbit coupling.", "The remaining notes are on the crystal's structure and ground state.", "The gap in r²SCAN is typically 20 to 30% too narrow, by our tests."], "caution": "The crystal's structure or ground state is in some doubt; see the notes after the results.", "values": {"largest_r_pm_per_V": 0.84, "largest_n3r_pm_per_V": 4.89, "largest_n3r_over_the_permittivity_along_the_field_pm_per_V": 0.54, "of_the_largest_r": {"light_polarised": "at θ = 84° from z and φ = −7° from x", "field": "at θ = 47° from z and φ = −134° from x", "electrons_part_pm_per_V": 0.39, "ions_part_pm_per_V": 0.44, "clamped_permittivity_along_the_field": 9.29, "vibrations_that_give_most": [{"frequency_cm-1": 294, "part_pm_per_V": 0.68, "kinetic_energy": "57% on O and 40% on Mg"}, {"frequency_cm-1": 439, "part_pm_per_V": 0.34, "kinetic_energy": "68% on O, 20% on Mg and 12% on Te"}, {"frequency_cm-1": 652, "part_pm_per_V": -0.25, "kinetic_energy": "92% on O"}]}, "of_the_largest_n3r_over_the_permittivity": {"light_polarised": "at θ = 83° from z and φ = −7° from x", "field": "at θ = 60° from z and φ = −135° from x", "refractive_index": 1.8, "r_pm_per_V": 0.82, "electrons_part_pm_per_V": 0.47, "ions_part_pm_per_V": 0.35, "clamped_permittivity_along_the_field": 8.86, "vibrations_that_give_most": [{"frequency_cm-1": 294, "part_pm_per_V": 0.51, "kinetic_energy": "57% on O and 40% on Mg"}, {"frequency_cm-1": 454, "part_pm_per_V": 0.29, "kinetic_energy": "70% on O and 23% on Mg"}]}, "r_pm_per_V": {"r33": 0.77, "r13": -0.58, "r11": 0.5, "r22": -0.31, "r41": -0.14, "r51": 0.11}, "electrons_parts_pm_per_V": {"r33": 0.59, "r13": 0.02, "r11": 0.43, "r22": -0.38, "r41": 0.0, "r51": 0.02}, "ions_parts_pm_per_V": {"r33": 0.18, "r13": -0.6, "r11": 0.07, "r22": 0.07, "r41": -0.14, "r51": 0.09}, "refractive_indices_for_light_polarised": {"across c": 1.8, "along c": 1.79}}, "structure": {"cell": {"a": 5.146, "c": 13.839}, "sites": [["Mg", "3a", 0, 0, 0], ["Mg", "3a", 0, 0, 0.2104], ["Mg", "3a", 0, 0, 0.4938], ["Te", "3a", 0, 0, 0.6991], ["O", "9b", 0.0352, 0.6983, 0.7698], ["O", "9b", 0.0451, 0.372, 0.2761]], "relaxed_in": "r²SCAN", "starting_structure": "a calculated one from the Open Quantum Materials Database"}, "ground_state": {"method": "r²SCAN", "program": "dft", "energy_above_hull_meV_per_atom": 10, "magnetic_order": "none"}, "notes_on_the_results": {"notes": ["The electrons' response keeps r²SCAN's own gap, which is about 4.0 eV on its k-mesh, though a mesh can miss the band edges. The cell is clamped, as above its acoustic resonances, so the part that a piezoelectric strain adds is left out.", "The product n³r is largest for about the same light and field as r.", "The remaining notes are on the crystal's structure and ground state.", "The crystal lies 10 meV per atom above another structure of this formula, one from the Materials Project in space group R-3."]}, "run_times": {"this_property": ["r²SCAN DFPT Raman tensors and χ⁽²⁾ with their ground state (10 atoms, 3×3×3 k-mesh, 4×4×4 k-mesh for the density and further k-points of its own for the field's response): 26 s on 16 vCPUs (AMD EPYC).", "r²SCAN DFPT Γ-point phonons, permittivity and Born charges with their ground state (10 atoms, 98 k-points, further k-points of its own for the field's response): 26 s on 16 vCPUs (Intel Xeon).", "Together these used 14 vCPU-minutes."]}}